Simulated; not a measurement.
{"step": "CH2CH* → C2H2* + H*", "face": "δ-Ni₂Si(100)", "about": "Part of a network of reactions for the thermal atomic layer deposition of Ni2Si on itself. The slab was cut from the crystal at rev-vdW-DF2's lattice (a = 5.016, b = 3.715, c = 7.040 Å), and is 6.9 Å thick, with its lowest 44% of atoms held and Ni outermost. In rev-vdW-DF2 it had the lowest surface energy, by only 1 to 3%, of 57 endings of 9 low-index faces that aren't polar, each in its smallest cell, at chemical potentials midway between those of the film's equilibria with its two neighbouring solids. In rev-vdW-DF2's tests of this slab with Cl, CO and an adatom, a finer k-mesh than the energies' moved an energy of adsorption by up to 0.007 eV (0.5%), a wider cell (where the site was the same) by 0.009 eV (0.7%), and more held layers by 0.07 eV (5.0%), where the percentages are of those energies' mean size. The film is taken to be this form of the crystal, though it may grow in another, or be amorphous.", "method": "Plane-wave PAW DFT in our DFT code. rev-vdW-DF2 made the structures and vibrations, from starts that learned potentials proposed, and r²SCAN+rVV10, optB88-vdW and RPBE are single points on those structures. optB88-vdW is close kin to rev-vdW-DF2, so their agreement shows little, and RPBE has no dispersion, so it binds large fragments too weakly. A star marks what is adsorbed. Each fragment is alone in its cell on a clean face, where a film that grows is crowded and rough. Energies are electronic, with no zero-point energy unless they say so. The slab is Ni48Si24, with its lowest 32 atoms held, in a cell of 1.05 nm² by 22.5 Å, with a dipole correction. Its k-mesh is 2×2 shifted for structures and 3×3 for energies, which are extrapolated from a Gaussian smearing of 0.2 eV. Each energy had a search for lower electronic states. rev-vdW-DF2's also tested for a magnet, and the other methods have spin only where it found one. Wavenumbers are with the slab held still, so by the reduced mass the stretch of a bond to one of its atoms is too low, by up to about half where that atom is much the lighter. Reactants and products are each at their lowest found, and apart, from runs that aren't among those timed here. Atoms count as bonded within 1.22 times the sum of their covalent radii plus 0.1 Å, and hollows of different stacking aren't told apart.", "search": "The learned potential PET-MAD began 18 scans and 40 guesses with the bonds half made, and refined the lowest, which it also tried at 24 other places. Another learned potential climbed from 32 copies of the lowest tops. DFT tried 3 of the lowest paths, and a lower one may exist. Moves between sites and conformers are taken to be faster than the step. One calculator jumped between all these structures, which is the likely cause of any warning on its trajectory's energy.", "known_errors": ["Against 15 barriers of small molecules on Ru, Rh, Ir and NiAl, derived from measurements (three are those of functionals that match molecular beams, one of them RPBE), the mean absolute error was 0.41 eV (46% of the mean size) in rev-vdW-DF2, 0.50 (55%) in r²SCAN+rVV10, 0.35 (39%) in optB88-vdW and 0.16 (18%) in RPBE. On average rev-vdW-DF2 put the 7 from the gas 0.56 eV (77%) too low, the 5 splittings on the surface 0.29 eV (31%) too low and the 3 recombinations 0.28 eV (22%) too high. In rev-vdW-DF2, 29 differences between them of over 0.2 eV (0.87 on average) were 58% off, and 86% had the right sign. So rev-vdW-DF2 missed our pass mark (0.2 eV and 25%, with differences under 50% off and 85% right in sign). RPBE met it. Trends between faces are barely tested. No measured case had a halogen, a precursor or a large ligand, or was on Mo or a silicide.", "A random 162 steps were searched again on PET-MAD alone, about three times as hard and from another seed. In rev-vdW-DF2 its top was over 0.1 eV lower (about 14% of a typical barrier) in 24, and that much higher in 11. Only 10 of the lower ones were converged saddles that lead to the products, and those were at most 0.5 eV lower.", "As a test of the program alone, VASP made r²SCAN+rVV10 single points on the same structures for 1099 steps of smaller fragments without spin. Its barriers differed from our DFT code's by a mean 0.004 eV (0.6% of their mean size), and by at most 0.03."], "outcome": "The top is a saddle that was converged on DFT's forces, with a negative curvature along its mode. DFT relaxations from its two sides gave the structures before and after it. Those could stop at 0.05 eV/Å, so either may be a shelf and no true minimum.", "top_above_the_reactants_eV": {"rev-vdW-DF2": 1.03, "r²SCAN+rVV10": 1.0, "optB88-vdW": 1.14, "RPBE": 1.14, "range": "0.14 eV, 13% of their mean size (0.14 eV without RPBE)"}, "reaction_energy_eV": {"rev-vdW-DF2": 0.38, "r²SCAN+rVV10": 0.32, "optB88-vdW": 0.48, "RPBE": 0.47, "range": "0.16 eV, 39% of their mean size (0.16 eV without RPBE)", "signs": "agree"}, "rates": {"about": "By transition-state theory, at kT/h over the highest in free energy of the top and the two sides, with no tunnelling, diffusion or count of equivalent paths. Where two fragments meet, a constant is per site, and is to be multiplied by both coverages. The adsorbate's atoms vibrate harmonically on a rigid slab, with imaginary modes and those under 50 cm⁻¹ raised to that, which understates the entropy of what is loosely bound.", "°C": [200, 300, 400], "forward": {"rev-vdW-DF2_zero_point_change_to_the_top_eV": -0.17, "rev-vdW-DF2_prefactor_over_the_top_at_300_°C_per_s": "4.2e+12", "log10_rate_constant_per_s": {"rev-vdW-DF2": [3.4, 5.1, 6.3], "r²SCAN+rVV10": [3.7, 5.3, 6.5], "optB88-vdW": [2.2, 4.1, 5.4], "RPBE": [2.2, 4.1, 5.4], "range": [1.5, 1.2, 1.1], "range_without_RPBE": [1.5, 1.2, 1.1]}}, "backward": {"rev-vdW-DF2_zero_point_change_to_the_top_eV": -0.02, "rev-vdW-DF2_prefactor_over_the_top_at_300_°C_per_s": "8.0e+12", "log10_rate_constant_per_s": {"rev-vdW-DF2": [6.2, 7.4, 8.2], "r²SCAN+rVV10": [5.9, 7.2, 8.0], "optB88-vdW": [6.0, 7.3, 8.2], "RPBE": [6.0, 7.2, 8.1], "range": [0.3, 0.2, 0.2], "range_without_RPBE": [0.3, 0.2, 0.2]}}}, "in_rev-vdW-DF2": {"apart": {"CH2CH*": "C to 1 Ni and 1 Si; C to 1 Ni", "C2H2*": "C to 2 Ni and 1 Si (×2)", "H*": "H to 2 Ni"}, "along_the_path": {"before": {"eV_against_the_top_on_the_structures_mesh": -1.05, "parting_C3–H4_Å": 1.09, "bonded": "C to 1 Ni and 1 Si; C to 1 Ni"}, "top": {"eV_against_the_top_on_the_structures_mesh": 0.0, "parting_C3–H4_Å": 1.74, "bonded": "C to 1 Ni and 1 Si; C to 2 Ni; H to 1 Ni"}, "after": {"eV_against_the_top_on_the_structures_mesh": -0.1, "parting_C3–H4_Å": 2.35, "bonded": "C to 1 Ni and 1 Si; C to 2 Ni; H to 1 Ni and 1 Si"}}, "at_the_top": {"bonds_to_the_slab_Å": {"C1–Si(s)": [1.92], "C1–Ni(s)": [2.01], "C3–Ni(s)": [1.99, 2.06], "H4–Ni(s)": [1.52]}, "own_bonds_Å": {"C1–H2": 1.1, "C1–C3": 1.4, "C3–H5": 1.1}, "bader_charge_e": -1.05, "bader_charges_e": {"C1": -0.75, "H2": 0.05, "C3": -0.28, "H4": -0.13, "H5": 0.06}, "work_function_eV": {"clean": 4.95, "with_it": 4.64}, "d_band_centre_of_the_bonded_atoms_when_clean_eV": -1.33, "largest_move_of_a_slab_atom_Å": 0.53, "wavenumbers_cm-1": "701i 272 304 397 426 508 569 727 883 1011 1154 1242 1704 2975 3003", "structure_Å": "C1 0.00 0.00 1.15; H2 0.33 -0.61 2.00; C3 -0.18 1.38 1.32; H4 -1.83 1.79 0.96; H5 -0.01 1.82 2.32; Si(s) -0.19 -0.85 -0.55; Ni(s) 1.37 0.95 0.03; Ni(s) -0.98 2.78 0.17"}}, "run_times": ["a search for a fragment's poses with the learned potential PET-MAD (77 atoms): 173 s on 16 vCPUs (AMD EPYC).", "a search for a step's saddles with the learned potential PET-MAD (77 atoms): 754 s on 16 vCPUs (AMD EPYC).", "rev-vdW-DF2 search for a saddle and its ends in our DFT code, with the learned potential PET-MAD choosing the steps (77 atoms): 428 s on 16 vCPUs (AMD EPYC).", "rev-vdW-DF2 relaxation of a slab in our DFT code (72 atoms): 23 s on 16 vCPUs (AMD EPYC).", "rev-vdW-DF2 single point on a slab in our DFT code, with a search for lower electronic states, 3 runs (72 to 77 atoms): 21 to 278 s each on 16 vCPUs (AMD EPYC).", "r²SCAN+rVV10 single point on a slab in our DFT code, with a search for lower electronic states, 2 runs (72 to 77 atoms): 89 to 151 s each on 16 vCPUs (AMD EPYC).", "optB88-vdW single point on a slab in our DFT code, with a search for lower electronic states, 2 runs (72 to 77 atoms): 32 to 37 s each on 16 vCPUs (AMD EPYC).", "RPBE single point on a slab in our DFT code, with a search for lower electronic states, 2 runs (72 to 77 atoms): 26 s each on 16 vCPUs (AMD EPYC).", "searches for saddles and their ends with a learned potential, and not DFT (77 atoms): 20 s on one shared H100.", "rev-vdW-DF2 force constants of an adsorbate by finite differences in our DFT code (77 atoms): 517 s on 16 vCPUs (AMD EPYC)."]}